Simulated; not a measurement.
{"formula": "Sr2PbCl6", "space_group": "P4_2/mnm", "property": "electric field gradients and quadrupole couplings", "method": {"name": "r²SCAN+rVV10", "program": "dft", "known_error": "In our tests on 74 crystals, 83 quadrupole couplings of various elements lay typically 10% from the measured ones, and within 25% four times in five, though small ones can be far off."}, "notes": ["The gradients are for atoms at rest. Vzz is the tensor's principal value of largest size. A coupling is the size of eQVzz/h, for the isotope's tabulated quadrupole moment Q (Stone, IAEA, INDC(NDS)-0833, 2021). A site's number counts its element's sites in the structure's order.", "Spin–orbit coupling is left out, which can move the gradients at and beside Pb. In our tests it moved some heavy elements' by next to nothing, and Bi's in Bi₂Se₃ by over half.", "We haven't compared a gradient at Pb with measurement, so the known error doesn't cover it.", "The remaining notes are on the crystal's structure and ground state.", "Without spin–orbit coupling, the gap in r²SCAN+rVV10 of a halide of Tl or Pb is typically about 10% too narrow.", "With spin–orbit coupling a gap in r²SCAN+rVV10 is usually too narrow, so it needn't be nearer the real one than the gap without."], "caution": "Some of these results are doubtful; see the notes after them.", "structure": {"cell": {"a": 6.668, "c": 13.355}, "sites": [["Sr", "4e", 0, 0, 0.3332], ["Pb", "2a", 0, 0, 0], ["Cl", "4f", 0.3049, 0.3049, 0], ["Cl", "8j", 0.3046, 0.3046, 0.333]], "relaxed_in": "r²SCAN+rVV10", "starting_structure": "a calculated one from the Alexandria database"}, "values": {"sites": {"Sr": {"Vzz_1e21_V_per_m2": 2.6, "asymmetry": 0.66, "isotope": "87Sr", "quadrupole_coupling_size_MHz": 19.1, "highest_NQR_line_MHz": 3.08}, "Pb": {"Vzz_1e21_V_per_m2": 5.76, "asymmetry": 0.64}, "Cl1": {"Vzz_1e21_V_per_m2": 4.9, "asymmetry": 0.89, "Vzz_axis": "at right angles to c (towards a neighbouring Pb)", "isotope": "35Cl", "quadrupole_coupling_size_MHz": 9.67, "highest_NQR_line_MHz": 5.44}, "Cl2": {"Vzz_1e21_V_per_m2": -4.65, "asymmetry": 0.89, "Vzz_axis": "at right angles to c", "isotope": "35Cl", "quadrupole_coupling_size_MHz": 9.18, "highest_NQR_line_MHz": 5.16}}}, "ground_state": {"method": "r²SCAN+rVV10", "program": "dft", "energy_above_hull_meV_per_atom": 82, "magnetic_order": "none"}, "notes_on_the_results": {"notes": ["By Löwdin's projections, Cl1's p orbital along the axis of Vzz holds 1.76 electrons, and the two across it 1.87 each on average; Cl2's p orbital along the axis of Vzz holds 1.90 electrons, and the two across it 1.80 each on average. These counts move charge from anions to cations, so they compare only between sites with like neighbours, and to about 0.03 electron. In our tests an imbalance of under 0.2 electron followed the gradient poorly.", "Where the asymmetry is near 1, Vzz's sign and axis say little."]}, "run_times": {"this_property": ["r²SCAN+rVV10 single point with electric field gradients (18 atoms, 64 k-points): 37 s on 4 vCPUs (Intel Xeon).", "r²SCAN+rVV10 single point (18 atoms, 64 k-points): 47 s on 4 vCPUs (Intel Xeon).", "Together these used 5.6 vCPU-minutes."]}}